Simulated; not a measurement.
{"step": "Ni(EtCp)* → Ni(cyclo[C(CHCH3)CHCHCHCH])* + H*", "abbreviations": {"EtCp": "ethylcyclopentadienyl, C7H9"}, "face": "NiSi(111)", "about": "Part of a network of reactions for the thermal atomic layer deposition of NiSi on itself. The slab was cut from the crystal at rev-vdW-DF2's lattice (a = 5.156, b = 3.364, c = 5.600 Å), and is 8.2 Å thick, with its lowest 57% of atoms held and Ni and Si outermost. In rev-vdW-DF2 it had the lowest surface energy, by only 1 to 3%, of 39 endings of 9 low-index faces that aren't polar, each in its smallest cell, at chemical potentials midway between those of the film's equilibria with its two neighbouring solids. In rev-vdW-DF2's tests of this slab with Cl, CO and an adatom, a finer k-mesh than the energies' moved an energy of adsorption by up to 0.01 eV (0.8%), a wider cell (where the site was the same) by 0.009 eV (0.7%), and more held layers by 0.03 eV (2.3%), where the percentages are of those energies' mean size.", "method": "Plane-wave PAW DFT in our DFT code. rev-vdW-DF2 made the structures and vibrations, from starts that learned potentials proposed, and r²SCAN+rVV10, optB88-vdW and RPBE are single points on those structures. optB88-vdW is close kin to rev-vdW-DF2, so their agreement shows little, and RPBE has no dispersion, so it binds large fragments too weakly. A star marks what is adsorbed. Each fragment is alone in its cell on a clean face, where a film that grows is crowded and rough. Energies are electronic, with no zero-point energy unless they say so. The slab is Ni42Si48, with its lowest 51 atoms held, in a cell of 1.16 nm² by 25 Å, with a dipole correction. Its k-mesh is 2×2 shifted for structures and 3×3 shifted for energies, which are extrapolated from a Gaussian smearing of 0.2 eV. Each energy had a search for lower electronic states. rev-vdW-DF2's also tested for a magnet, and the other methods have spin only where it found one. Wavenumbers are with the slab held still, so by the reduced mass the stretch of a bond to one of its atoms is too low, by up to about half where that atom is much the lighter. Reactants and products are each at their lowest found, and apart, from runs that aren't among those timed here. Atoms count as bonded within 1.22 times the sum of their covalent radii plus 0.1 Å, and hollows of different stacking aren't told apart.", "search": "The learned potential PET-MAD began 18 scans and 40 guesses with the bonds half made, and refined the lowest, which it also tried at 24 other places. Another learned potential climbed from 32 copies of the lowest tops. DFT tried 3 of the lowest paths, and a lower one may exist. Moves between sites and conformers are taken to be faster than the step. One calculator jumped between all these structures, which is the likely cause of any warning on its trajectory's energy.", "known_errors": ["Against 15 barriers of small molecules on Ru, Rh, Ir and NiAl, derived from measurements (three are those of functionals that match molecular beams, one of them RPBE), the mean absolute error was 0.41 eV (46% of the mean size) in rev-vdW-DF2, 0.50 (55%) in r²SCAN+rVV10, 0.35 (39%) in optB88-vdW and 0.16 (18%) in RPBE. On average rev-vdW-DF2 put the 7 from the gas 0.56 eV (77%) too low, the 5 splittings on the surface 0.29 eV (31%) too low and the 3 recombinations 0.28 eV (22%) too high. In rev-vdW-DF2, 29 differences between them of over 0.2 eV (0.87 on average) were 58% off, and 86% had the right sign. So rev-vdW-DF2 missed our pass mark (0.2 eV and 25%, with differences under 50% off and 85% right in sign). RPBE met it. Trends between faces are barely tested. No measured case had a halogen, a precursor or a large ligand, or was on Mo or a silicide.", "In all 26 whole reactions that were checked against tabulated enthalpies (of metal halides, carbonyls and RuO₄), all four methods put the way from the gaseous precursor to the film too far uphill, by a mean 1.6 to 1.9 eV a molecule (47% to 57% of the mean size). Their spread doesn't show this error, and how it's shared among the steps is unknown.", "A random 162 steps were searched again on PET-MAD alone, about three times as hard and from another seed. In rev-vdW-DF2 its top was over 0.1 eV lower (about 14% of a typical barrier) in 24, and that much higher in 11. Only 10 of the lower ones were converged saddles that lead to the products, and those were at most 0.5 eV lower.", "As a test of the program alone, VASP made r²SCAN+rVV10 single points on the same structures for 1099 steps of smaller fragments without spin. Its barriers differed from our DFT code's by a mean 0.004 eV (0.6% of their mean size), and by at most 0.03."], "outcome": "The top is a saddle that was converged on DFT's forces, with a negative curvature along its mode. DFT relaxations from its two sides gave the structures before and after it. Those could stop at 0.05 eV/Å, so either may be a shelf and no true minimum.", "top_above_the_reactants_eV": {"rev-vdW-DF2": 0.71, "r²SCAN+rVV10": 0.72, "optB88-vdW": 0.7, "RPBE": 0.73, "range": "0.03 eV, 4% of their mean size (0.02 eV without RPBE)"}, "reaction_energy_eV": {"rev-vdW-DF2": -0.65, "r²SCAN+rVV10": -0.82, "optB88-vdW": -0.63, "RPBE": -0.5, "range": "0.32 eV, 49% of their mean size (0.19 eV without RPBE)", "signs": "agree"}, "rates": {"about": "By transition-state theory, at kT/h over the highest in free energy of the top and the two sides, with no tunnelling, diffusion or count of equivalent paths. Where two fragments meet, a constant is per site, and is to be multiplied by both coverages. The adsorbate's atoms vibrate harmonically on a rigid slab, with imaginary modes and those under 50 cm⁻¹ raised to that, which understates the entropy of what is loosely bound.", "°C": [200, 300, 400], "forward": {"rev-vdW-DF2_zero_point_change_to_the_top_eV": -0.16, "rev-vdW-DF2_prefactor_over_the_top_at_300_°C_per_s": "3.3e+12", "log10_rate_constant_per_s": {"rev-vdW-DF2": [6.5, 7.6, 8.4], "r²SCAN+rVV10": [6.5, 7.6, 8.4], "optB88-vdW": [6.6, 7.7, 8.5], "RPBE": [6.4, 7.5, 8.3], "range": [0.2, 0.2, 0.2], "range_without_RPBE": [0.1, 0.1, 0.1]}}, "backward": {"rev-vdW-DF2_zero_point_change_to_the_top_eV": -0.05, "rev-vdW-DF2_prefactor_over_the_top_at_300_°C_per_s": "2.9e+13", "log10_rate_constant_per_s": {"rev-vdW-DF2": [-0.6, 1.9, 3.7], "r²SCAN+rVV10": [-2.4, 0.4, 2.4], "optB88-vdW": [-0.2, 2.2, 3.9], "RPBE": [0.9, 3.2, 4.8], "range": [3.3, 2.8, 2.4], "range_without_RPBE": [2.2, 1.8, 1.5]}}}, "in_rev-vdW-DF2": {"apart": {"Ni(EtCp)*": "Ni to 1 Ni and 3 Si", "Ni(cyclo[C(CHCH3)CHCHCHCH])*": "Ni to 1 Ni and 3 Si; C to 1 Si", "H*": "H to 1 Si"}, "along_the_path": {"before": {"eV_against_the_top_on_the_structures_mesh": -0.66, "parting_C6–H7_Å": 1.11, "bonded": "Ni to 1 Ni and 3 Si"}, "top": {"eV_against_the_top_on_the_structures_mesh": 0.0, "parting_C6–H7_Å": 1.8, "bonded": "Ni to 1 Ni and 3 Si; H to 1 Si"}, "after": {"eV_against_the_top_on_the_structures_mesh": -0.03, "parting_C6–H7_Å": 2.27, "bonded": "Ni to 1 Ni and 3 Si; H to 1 Si"}}, "at_the_top": {"bonds_to_the_slab_Å": {"Ni1–Si(s)": [2.27, 2.32, 2.35], "Ni1–Ni(s)": [2.7], "H7–Si(s)": [1.56]}, "own_bonds_Å": {"C2–C6": 1.5, "C6–C9": 1.39, "Ni1–C10": 2.16, "C9–C10": 1.46, "Ni1–C12": 2.09, "C10–C12": 1.42, "Ni1–C14": 2.12, "C12–C14": 1.44, "Ni1–C16": 2.21, "C9–C16": 1.45, "C14–C16": 1.41}, "bader_charge_e": -0.65, "bader_charges_e": {"Ni1": -0.09, "C2": 0.03, "C6": -0.01, "C9": -0.03, "C10": -0.11, "C12": -0.1, "C14": -0.09, "C16": -0.1}, "work_function_eV": {"clean": 4.92, "with_it": 4.04}, "d_band_centre_of_the_bonded_atoms_when_clean_eV": -1.9, "largest_move_of_a_slab_atom_Å": 0.17, "wavenumbers_cm-1": "207i 59 68 78 142 148 168 174 179 221 245 313 351 449 542 573 595 634 685 786 800 817 850 868 886 891 953 998 1023 1037 1043 1080 1182 1255 1303 1332 1355 1379 1411 1421 1428 1456 1625 2912 2974 3005 3055 3125 3130 3138 3146", "structure_Å": "Ni1 0.00 0.00 1.02; C2 -0.17 -3.82 3.38; H3 0.27 -4.79 3.12; H4 -0.41 -3.85 4.46; H5 -1.12 -3.73 2.83; C6 0.76 -2.69 3.08; H7 1.23 -3.34 1.47; H8 1.82 -2.83 3.33; C9 0.34 -1.38 2.90; C10 1.18 -0.20 2.81; H11 2.27 -0.20 2.84; C12 0.36 0.96 2.84; H13 0.71 1.99 2.88; C14 -1.01 0.52 2.80; H15 -1.88 1.17 2.79; C16 -1.02 -0.89 2.77; H17 -1.92 -1.51 2.71; Si(s) -1.19 -1.21 -0.56; Ni(s) -1.98 1.06 -0.49; Si(s) 0.15 1.91 -0.35; Si(s) 1.84 -0.29 -0.29; Si(s) 1.70 -3.65 0.01"}}, "run_times": ["a search for a fragment's poses with the learned potential PET-MAD (107 atoms): 1,003 s on 16 vCPUs (AMD EPYC).", "a search for a step's saddles with the learned potential PET-MAD (107 atoms): 915 s on 16 vCPUs (Intel Xeon).", "rev-vdW-DF2 search for a saddle and its ends in our DFT code, with the learned potential PET-MAD choosing the steps (107 atoms): 1,228 s on 16 vCPUs (AMD EPYC).", "rev-vdW-DF2 relaxation of a slab in our DFT code (90 atoms): 40 s on 16 vCPUs (AMD EPYC).", "rev-vdW-DF2 single point on a slab in our DFT code, with a search for lower electronic states, 3 runs (90 to 107 atoms): 27 to 662 s each on 16 vCPUs (AMD EPYC).", "r²SCAN+rVV10 single point on a slab in our DFT code, with a search for lower electronic states, 2 runs (90 to 107 atoms): 126 to 224 s each on 16 vCPUs (AMD EPYC).", "optB88-vdW single point on a slab in our DFT code, with a search for lower electronic states, 2 runs (90 to 107 atoms): 44 to 96 s each on 16 vCPUs (AMD EPYC).", "RPBE single point on a slab in our DFT code, with a search for lower electronic states, 2 runs (90 to 107 atoms): 29 to 65 s each on 16 vCPUs (AMD EPYC).", "searches for saddles and their ends with a learned potential, and not DFT (107 atoms): 26 s on one shared H100.", "rev-vdW-DF2 force constants of an adsorbate by finite differences in our DFT code, 3 runs (107 atoms): 603 to 1,288 s each on 16 vCPUs (AMD EPYC)."]}